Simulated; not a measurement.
{"title": "The residual resistivity of Pt2Al3 (space group P-3m1) with Pt on sites of Al, 6.0 for each 100 of all its sites, which is 10% of its Al sites", "composition, at.%": {"Al": 54.0, "Pt": 46.0}, "the perfect crystal": "Pt2Al3 (space group P-3m1), P-3m1 (164)", "series": ["The residual resistivity of Pt2Al3 (space group P-3m1) with Pt on sites of Al", "The residual resistivity of Pt2Al3 (space group P-3m1) with defects, about 6 for each 100 of all the crystal's sites", "The residual resistivity of aluminides with the other element on sites of Al, about 6 for each 100 of all the crystal's sites"], "method": "The Kubo–Greenwood formula, summed by our own script on the levels and velocities of plane-wave PAW DFT in VASP 6.6.1, in r²SCAN, PBEsol and LDA, all on structures that PBEsol relaxed at 400 eV on 2×2×2 k-points. Each method has one self-consistent run on each cell, on 8 other inequivalent k-points, at 400 eV, with a Gaussian smearing of 0.1 eV and the PBE PAW datasets Al and Pt. The runs have no spin, and no moments were tried. A periodic cell conducts perfectly by itself, so each one's conductivity, as a mean over directions, was summed with an added scattering rate η of 0.1 to 0.5 eV (a Lorentzian's half width), and fitted to 1/(ρ + aη) + cη. The result is the cells' mean ρ, and the extrapolation is our own. The atoms are at rest, so it leaves out phonons, as well as grain boundaries, surfaces, spin–orbit coupling and localisation beyond the cell.", "structures found by": "Three supercells of different shapes each had 120 Al and 80 Pt sites. In each, 12 random Al atoms were replaced by Pt. Each cell was shaken and relaxed on the learned potential PET-MAD, and PBEsol then relaxed its atoms and its cell. The disorder is frozen in, and wasn't annealed. We didn't calculate whether the crystal would hold so much, or would hold it in this form, so a real film may instead have other defects, clusters or a second phase.", "our tests": "We compared about 680 of our results with about 3 defects for each 100 sites, in PBEsol, with the dilute limit by another method and program, which they needn't match exactly. In hosts with ample carriers, about 530 defects with no spin gave a median of 0.99 times that limit, with four fifths between 0.78 and 1.22 times, and all between 0.3 and 2.5. Another 70 weak scatterers, whose limit is under 5 µΩ·cm, gave 0.8 to 2.3 times, and 34 that were run with spin 0.2 to 1.9. In semimetals and other hosts with few carriers, 46 gave 0.1 to 3.3 times. That leaves out the cases that we call unresolved and ten whose guests lay in another place, and no larger amount was compared. The functionals share these errors, so their spread is no bound on them.", "lab check": "This method narrowly passed its lab check on crystals. r²SCAN (or PBEsol, for three with moments) was off by a factor of 1.32 on average, where our limit for passing is 1.35, against the measured residual resistivities of 21 crystals with 2 to 26% of vacancies or solutes. It gave 0.6 to 1.3 times the measured value, but 3.5 times for one nitride whose perfect crystal is unstable. It put in the right order all ten pairs that differ only in amount, and whose measured values differ by over 20%. None had interstitials or exchanged atoms, and none was of NiAl, TiN, Ru, Mo, Rh or Ir.", "doubts": ["Spin–orbit coupling, which these values lack, raised the resistivity of a lone defect of their sort by 36% in our other runs."], "results": {"r²SCAN": {"the residual resistivity, in µΩ·cm": 67.9, "the same from each cell alone, µΩ·cm": [65.6, 65.9, 72.3], "the same from η of 0.2 to 0.6 eV, µΩ·cm": 71.1, "the same for the perfect crystal, which should give zero, µΩ·cm": 0.6, "states at the Fermi level, per eV and atom": 0.28, "the perfect crystal's states there": 0.16}, "PBEsol": {"the residual resistivity, in µΩ·cm": 66.1, "the same from each cell alone, µΩ·cm": [63.1, 63.8, 71.5], "the same from η of 0.2 to 0.6 eV, µΩ·cm": 69.3, "the same for the perfect crystal, which should give zero, µΩ·cm": 0.8, "states at the Fermi level, per eV and atom": 0.29, "the perfect crystal's states there": 0.16}, "LDA": {"the residual resistivity, in µΩ·cm": 65.6, "the same from each cell alone, µΩ·cm": [62.6, 63.0, 71.1], "the same from η of 0.2 to 0.6 eV, µΩ·cm": 68.7, "the same for the perfect crystal, which should give zero, µΩ·cm": 0.8, "states at the Fermi level, per eV and atom": 0.29, "the perfect crystal's states there": 0.16}}, "the methods' range, as % of their mean": 3, "the resistivity over the number of defects for each 100 of all the sites, µΩ·cm": {"r²SCAN": 11, "PBEsol": 11, "LDA": 11}, "each element's rough share of the states at the Fermi level within the atoms' spheres, in r²SCAN, %": {"Al": 14, "Pt": 86}, "the relaxed cells, in PBEsol": {"density, g/cm³": 10.8, "the perfect crystal's density, g/cm³": 9.86, "swelling over the perfect crystal with as many sites, % by volume (unsure by 0.5 points or more)": 0.8, "the largest principal strain of any cell against the perfect crystal, at equal volumes, % (unsure by up to 2 points)": 0.8, "rms move of the atoms from their sites, Å": 0.18, "shortest and typical distance from an atom of the first element to the nearest of the second, Å": {"Pt–Pt": [2.59, 2.79], "Pt–Al": [2.42, 2.49], "Al–Al": [2.74, 2.89]}}, "the first cell": {"vectors, Å": [[4.218, -7.256, 10.428], [-12.586, -7.223, -0.005], [6.366, -10.968, -10.504]], "atoms, Å": [["Al", 0.11, -21.83, 0.1], ["Al", -0.05, -19.43, 3.27], ["Al", -2.0, -13.35, -8.6], ["Al", -2.04, -18.17, -5.34], ["Al", -2.01, -15.86, -1.91], ["Al", -0.01, -16.96, -3.46], ["Al", -2.07, -18.35, 0.22], ["Al", -2.04, -15.77, 3.32], ["Al", 0.09, -16.96, 1.8], ["Al", -4.14, -14.53, -5.28], ["Al", -4.06, -11.98, -1.84], ["Al", -2.07, -13.37, -3.39], ["Al", -4.25, -14.64, -0.28], ["Al", -4.18, -12.09, 3.33], ["Al", -2.05, -13.3, 1.76], ["Al", -4.14, -14.54, 5.15], ["Al", -4.2, -11.93, 8.52], ["Al", -1.95, -13.26, 7.05], ["Al", -6.25, -10.87, -5.18], ["Al", -6.35, -8.44, -1.88], ["Al", -4.19, -9.65, -3.41], ["Al", -6.3, -10.86, -0.01], ["Al", -6.29, -8.44, 3.31], ["Al", -4.2, -9.72, 1.77], ["Al", -6.19, -10.85, 5.33], ["Al", 0.26, -19.49, -2.01], ["Al", -8.43, -7.22, -0.03], ["Al", -1.94, -15.81, -7.14], ["Al", -6.11, -6.01, 1.75], ["Al", 2.18, -18.15, 0.04], ["Al", 2.16, -15.74, 3.34], ["Al", 4.3, -16.93, 1.83], ["Al", 0.01, -14.56, -5.24], ["Al", -0.06, -12.07, -1.85], ["Al", 2.33, -13.32, -3.39], ["Al", 0.03, -14.63, -0.02], ["Al", 0.09, -12.09, 3.3], ["Al", 2.18, -13.3, 1.8], ["Al", 0.07, -14.56, 5.09], ["Al", -2.17, -6.06, -3.38], ["Al", -2.05, -10.92, -5.22], ["Al", -2.03, -8.56, -1.83], ["Al", 0.09, -9.7, -3.41], ["Al", -2.04, -8.63, 3.3], ["Al", 0.08, -9.66, 1.73], ["Al", -2.09, -10.95, 5.17], ["Al", 4.15, -19.26, -2.05], ["Al", 0.02, -9.86, 7.12], ["Al", 2.27, -15.67, -7.04], ["Al", -2.28, -6.28, 1.77], ["Al", 2.28, -18.28, -4.62], ["Al", 2.21, -15.89, -1.94], ["Al", -1.97, -10.89, 10.28], ["Al", 0.01, -12.09, -7.07], ["Al", 2.09, -13.21, -8.55], ["Al", 6.4, -18.11, 0.01], ["Al", 6.41, -15.74, 3.32], ["Al", 4.25, -9.78, -8.65], ["Al", 6.22, -13.28, -3.4], ["Al", 4.28, -14.41, -0.24], ["Al", 4.26, -12.1, 3.37], ["Al", 6.26, -13.35, 1.84], ["Al", 2.15, -10.89, -5.28], ["Al", 2.21, -8.5, -1.92], ["Al", 4.43, -9.84, -3.3], ["Al", 2.17, -11.02, -0.23], ["Al", 2.16, -8.45, 3.33], ["Al", 4.28, -9.72, 1.88], ["Al", 2.23, -10.86, 5.34], ["Al", 2.19, -8.37, 8.51], ["Al", 0.07, -7.31, -5.25], ["Al", 0.23, -4.72, -1.78], ["Al", 2.17, -6.14, -3.4], ["Al", -0.29, -4.84, 3.48], ["Al", 1.89, -5.93, 1.73], ["Al", -0.06, -7.12, 5.4], ["Al", 6.28, -15.88, -1.96], ["Al", 2.13, -5.96, 7.03], ["Al", -2.28, -3.65, -0.59], ["Al", 4.27, -12.27, -7.09], ["Al", 0.11, -2.38, 1.89], ["Al", -3.97, -21.66, 0.24], ["Al", -4.04, -19.41, 3.29], ["Al", -6.19, -18.15, -5.43], ["Al", -4.27, -16.95, -3.38], ["Al", 6.3, -10.96, -0.68], ["Al", -6.25, -15.73, 3.36], ["Al", -4.16, -16.9, 1.85], ["Al", 6.29, -10.91, 5.35], ["Al", -6.45, -15.86, 8.55], ["Al", -8.37, -9.65, -3.39], ["Al", 4.24, -7.31, -5.25], ["Al", -8.41, -12.04, -1.87], ["Al", -6.23, -13.47, -3.34], ["Al", -8.2, -14.54, -0.26], ["Al", -8.37, -12.15, 3.33], ["Al", -6.22, -13.36, 1.8], ["Al", 4.19, -7.31, 5.33], ["Al", -1.97, -23.02, -1.97], ["Al", -6.22, -13.33, 7.05], ["Al", -4.04, -19.36, -7.15], ["Al", -8.45, -9.74, 1.78], ["Al", -10.41, -10.84, 5.16], ["Al", -3.97, -19.49, -1.91], ["Al", -1.99, -20.6, -3.5], ["Al", 10.55, -18.19, -0.06], ["Al", -6.25, -15.56, -7.22], ["Al", -4.09, -16.98, -8.67], ["Pt", 0.18, -19.37, 0.78], ["Pt", -2.06, -13.34, -6.13], ["Pt", -2.09, -15.78, -4.42], ["Pt", 0.06, -17.06, -0.95], ["Pt", -2.04, -15.84, 0.83], ["Pt", 0.07, -16.99, 4.31], ["Pt", -4.12, -12.1, -4.34], ["Pt", -2.09, -13.55, -0.89], ["Pt", -4.16, -12.17, 0.85], ["Pt", -2.05, -13.34, 4.26], ["Pt", -4.13, -12.21, 6.0], ["Pt", -6.47, -6.06, -0.92], ["Pt", -2.03, -15.71, 6.04], ["Pt", -4.31, -9.55, -0.93], ["Pt", -6.35, -8.49, 0.84], ["Pt", -4.2, -9.65, 4.28], ["Pt", -4.19, -9.65, 7.1], ["Pt", 0.0, -19.33, -4.56], ["Pt", 2.27, -20.6, -0.74], ["Pt", -1.98, -15.77, -9.62], ["Pt", 0.14, -16.99, -6.25], ["Pt", 2.17, -15.72, 0.86], ["Pt", 0.04, -9.68, -6.11], ["Pt", 0.02, -12.12, -4.34], ["Pt", 2.0, -13.46, -0.92], ["Pt", 0.09, -12.13, 0.83], ["Pt", 2.19, -13.33, 4.31], ["Pt", 0.07, -12.13, 8.6], ["Pt", 0.06, -12.13, 5.87], ["Pt", -1.86, -6.13, -0.98], ["Pt", -2.06, -8.5, -4.35], ["Pt", 0.22, -9.6, -0.93], ["Pt", -2.06, -10.95, -0.49], ["Pt", -2.12, -8.67, 0.86], ["Pt", 0.11, -9.7, 4.24], ["Pt", -1.9, -8.65, 5.93], ["Pt", -0.05, -9.4, 9.56], ["Pt", -4.15, -7.06, 0.12], ["Pt", -4.11, -4.51, 1.0], ["Pt", -2.29, -6.34, 4.28], ["Pt", 4.3, -17.05, -3.42], ["Pt", 2.02, -15.74, -4.4], ["Pt", 4.25, -16.9, -0.73], ["Pt", 4.29, -19.36, 0.86], ["Pt", 2.03, -13.27, -6.06], ["Pt", 6.42, -15.72, 0.83], ["Pt", 4.26, -9.69, -6.2], ["Pt", 4.26, -14.69, -5.53], ["Pt", 4.31, -12.24, -1.92], ["Pt", 4.28, -12.07, -4.6], ["Pt", 6.59, -13.52, -0.93], ["Pt", 4.28, -12.1, 0.88], ["Pt", 6.38, -13.32, 4.33], ["Pt", 2.2, -8.54, -4.41], ["Pt", 4.16, -9.71, -0.76], ["Pt", 2.28, -8.55, 0.87], ["Pt", 4.26, -9.68, 4.36], ["Pt", 4.19, -9.74, 7.14], ["Pt", 1.98, -8.38, 6.01], ["Pt", -0.16, -2.34, -0.64], ["Pt", 4.26, -12.27, 6.06], ["Pt", 2.25, -6.18, -0.95], ["Pt", 0.08, -7.19, 0.41], ["Pt", -0.52, -4.63, 1.02], ["Pt", 2.04, -6.04, 4.23], ["Pt", 6.53, -15.65, -4.41], ["Pt", 8.48, -16.93, -0.97], ["Pt", 4.2, -12.18, -9.54], ["Pt", 6.5, -13.32, -6.15], ["Pt", -2.18, -20.51, 1.79], ["Pt", -4.48, -19.19, 0.85], ["Pt", -6.24, -13.26, -5.93], ["Pt", -6.19, -15.76, -1.94], ["Pt", -6.23, -15.8, -4.62], ["Pt", -3.96, -17.11, -0.9], ["Pt", -6.22, -15.81, 0.86], ["Pt", -4.15, -16.97, 4.33], ["Pt", -6.18, -15.68, 6.02], ["Pt", -8.47, -9.66, -0.91], ["Pt", -8.37, -12.09, -4.37], ["Pt", -6.22, -13.14, -0.91], ["Pt", -8.29, -12.19, 0.86], ["Pt", -6.28, -13.3, 4.32], ["Pt", -8.33, -12.09, 6.02], ["Pt", -6.27, -13.25, 9.52], ["Pt", 1.95, -3.78, 0.27], ["Pt", -10.47, -8.36, 0.84], ["Pt", -8.36, -9.68, 4.3], ["Pt", -4.11, -19.36, -4.4], ["Pt", -1.86, -20.64, -1.01], ["Pt", -1.98, -23.12, 0.74], ["Pt", -4.08, -16.94, -6.18]]}, "run_times": ["relaxations with the learned potential PET-MAD, and not DFT, 4 runs (200 atoms): 42 to 76 s each on 4 vCPUs (AMD EPYC).", "PBEsol relaxation, in VASP, 5 runs (200 atoms): 512 to 3,799 s each on 32 vCPUs (AMD EPYC, Intel Xeon).", "r²SCAN single point with optical matrix elements, in VASP, 6 runs (200 atoms): 1,316 to 3,289 s each on 32 vCPUs (AMD EPYC).", "PBEsol single point with optical matrix elements, in VASP, 6 runs (200 atoms): 607 to 1,878 s each on 32 vCPUs (AMD EPYC, Intel Xeon).", "LDA single point with optical matrix elements, in VASP, 6 runs (200 atoms): 803 to 1,881 s each on 32 vCPUs (AMD EPYC, Intel Xeon)."]}